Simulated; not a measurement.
{"formula": "Rb2NpPuO6", "space_group": "Fm-3m", "property": "magnetic ordering temperature, exchange couplings and magnons", "method": {"name": "r²SCAN+U (U = 1 eV on Np and 1 eV on Pu) fit to collinear orders' energies, with a classical Monte Carlo", "program": "The DFT code and UppASD 6.0.2", "known_error": "Our tests had too few crystals with such spins to give its error."}, "notes": ["These values belong to the calculated collinear order, which may well not be the real one, and another order would have others.", "Because of the f moments of Np and Pu, none of the figures below is given as a value.", "The couplings are from the energies of collinear orders, with the relaxed crystal held. 11 runs were made, in cells of up to 20 atoms. The k-meshes have 32 to 64 points. The order's distortion, which is averaged out of the structure, is left out of these runs too. It lowers the calculated order, so the model can understate that order's stability and its ordering temperature.", "The Curie–Weiss temperature is much rougher than an ordering temperature, and can have the wrong sign where couplings compete.", "With a U the couplings and magnons may still be too strong. Classical spins order too low, which can hide that in the temperature.", "The remaining notes are on the crystal's structure and ground state.", "The ground state's moments on neptunium and plutonium are the spins alone, without the orbital moments that spin–orbit coupling brings. The real moments on neptunium and plutonium, and their order, may be quite different, or they may vanish.", "With spin–orbit coupling a gap in r²SCAN+U is usually too narrow, so it needn't be nearer the real one than the gap without.", "r²SCAN+U can choose the wrong magnetic order, or give one to a crystal that really has none."], "caution": "Some of these results are doubtful; see the notes after them.", "values": {"neel_temperature_K": null}, "structure": {"cell": {"a": 8.64}, "sites": [["Rb", "8c", 0.25, 0.25, 0.25], ["Np", "4a", 0, 0, 0], ["Pu", "4b", 0.5, 0.5, 0.5], ["O", "24e", 0.2408, 0, 0]], "relaxed_in": "r²SCAN+U (U = 1 eV on Np and 1 eV on Pu)", "starting_structure": "a calculated one from the Alexandria database"}, "ground_state": {"method": "r²SCAN+U", "program": "dft", "energy_above_hull_meV_per_atom": 64, "magnetic_order": "antiferromagnetic", "kind_of_order_is_decided_in_this_method": false}, "notes_on_the_results": {"notes": ["They are fitted to E = −Σ J e·e over pairs of unit vectors, so a positive J favours parallel spins. There are 6 couplings, out to 8.6 Å, which take in those of longer bonds. Of the couplings, 1 is too small to tell from none, and taken as none. The fit misses the energies by 0.04 meV per spin, where those energies span 3.7 meV per spin. The spins are Np 1.0 and Pu 4.0 μB, by the orders' net moments. Spin–orbit coupling is left out, and the functional describes the f moments of Np and Pu badly, so what follows may be far from the truth.", "The chief couplings in meV, each with the first atom's number of such neighbours and how their spins lie: Np–Pu +0.64 (6 at 4.32 Å, 33% opposed), −0.02 (8 at 7.48 Å, opposed); Np–Np −0.39 (12 at 6.11 Å, 67% opposed), +0.24 (6 at 8.64 Å, parallel); Pu–Pu +0.11 (12 at 6.11 Å, 67% opposed).", "All of one atom's couplings add up to: Np +4.43, Pu +0.99 meV. In such a sum each counts as positive where it favours this order. In the model, parallel spins lie 0.02 meV per spin below this order, with the structure held.", "Cooled in UppASD, the model ends in a spiral or canted state, 0.36 meV per spin below this order. That gain is 21.1% of the cooled state's energy. In that state the Np–Pu pairs at 4.32 Å that are opposed in this order have a mean cosine of +0.22, and the Np–Np pairs at 6.11 Å that are opposed in this order have a mean cosine of −0.44.", "In a classical Monte Carlo (UppASD) the cooled state orders at 8.2 K, against 14 K in mean field. That state isn't the collinear order that was calculated. The Curie–Weiss temperature is +11 K for these classical spins.", "With the same couplings, quantum spins that all had one S would have mean-field and Curie–Weiss temperatures (S + 1)/S times as large as these classical ones. But the model's moments differ in size, and if the real spins do too, no such factor holds.", "The remaining notes are on the crystal's structure and ground state.", "The magnetic order is undecided, since the lowest states are too close to rank with confidence.", "The gap depends on the order: in r²SCAN+U and on the same k-points, another state, with a net moment of 5.0 μB per formula unit, has a gap that is 0.15 eV narrower.", "An order of the f orbitals strains the crystal by up to 0.5% and shifts atoms by up to 0.02 Å, which is averaged out in the structure that is given."]}, "run_times": {"this_property": ["r²SCAN+U single point, 11 runs (spin-polarised): from 54 s (10 atoms, 4×4×4 k-mesh) to 3.5 min (20 atoms, 32 k-points) on 4 vCPUs (Intel Xeon), summing to 26 min.", "UppASD, classical Heisenberg Monte Carlo temperature scan with the model's ground state (4 spins and 58 couplings per cell, supercells of some thousands of spins): 30 s on 16 vCPUs (AMD EPYC).", "Together these used 1.9 vCPU-hours."]}}